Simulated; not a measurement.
{"formula": "C18H16BrFO2", "space_group": "P1", "property": "orbital make-up of the electronic states", "method": {"name": "r²SCAN+rVV10, with Löwdin's projections of the states", "program": "our DFT code", "known_error": "In our tests on 61 crystals, our DFT code and VASP agreed within 0.05 eV on a centre and 1 point on a share nine times in ten, but another choice of orbitals often changes a share by 10 to 60% of itself, and typically moves a centre by 0.1 eV, or by 0.3 for an early metal's d and 0.7 for a metal's p."}, "notes": ["Our DFT code projects the states on free atoms' orbitals, made orthogonal by Löwdin's method, and our own script averages over energy, so counts and shares are approximate.", "A shell's centre is the mean energy of the middle 80% of its filled states, over all its element's atoms, and its marks are the means around their 10% and 90% points. Its count includes its share of the bonds, so a formally empty shell has one too.", "What a shell has below the lowest energy that is counted, as in the 2s bands of N, O and F, is left out, so its count can be short.", "Energies are from the valence-band top, and states are counted down to −12 eV. A shell may have gaps between its marks, so its centre is a mean and needn't be a level. Weight in a distant band can pull a mark far out, and the centre too.", "The shares of the highest filled and the lowest empty state are means over any states that are degenerate with them. Those within 0.3 eV can differ, since a flatter band nearby can outweigh that state.", "The rest of the states lies in shells that aren't named, such as most elements' outer s, or in no orbital, as between the atoms.", "These states are calculated without spin–orbit coupling, which would split Br 4p.", "The remaining notes are on the crystal's structure and ground state.", "In a crystal of molecules, the gap in r²SCAN+rVV10 was typically 35 to 45% narrower than by G₀W₀ in our tests."], "structure": {"cell": {"a": 6.564, "b": 8.542, "c": 14.167, "alpha": 87.9, "beta": 82.8, "gamma": 77.88}, "sites": [["C", "1a", 0, 0, 0], ["C", "1a", 0.0084, 0.5023, 0.9761], ["C", "1a", 0.0692, 0.9632, 0.3661], ["C", "1a", 0.104, 0.4061, 0.322], ["C", "1a", 0.1425, 0.4392, 0.8139], ["C", "1a", 0.1783, 0.4515, 0.9076], ["C", "1a", 0.309, 0.7809, 0.5662], ["C", "1a", 0.399, 0.792, 0.6484], ["C", "1a", 0.426, 0.7045, 0.9985], ["C", "1a", 0.4389, 0.7247, 0.4841], ["C", "1a", 0.4853, 0.811, 0.1578], ["C", "1a", 0.5708, 0.4682, 0.0987], ["C", "1a", 0.5627, 0.7713, 0.0553], ["C", "1a", 0.6192, 0.5911, 0.0255], ["C", "1a", 0.6146, 0.7485, 0.6501], ["C", "1a", 0.624, 0.9842, 0.9341], ["C", "1a", 0.6559, 0.6813, 0.4831], ["C", "1a", 0.6665, 0.146, 0.5423], ["C", "1a", 0.6959, 0.2261, 0.1753], ["C", "1a", 0.6881, 0.2582, 0.4701], ["C", "1a", 0.6943, 0.8817, 0.0076], ["C", "1a", 0.7166, 0.527, 0.3253], ["C", "1a", 0.7416, 0.6928, 0.5673], ["C", "1a", 0.7404, 0.0936, 0.8939], ["C", "1a", 0.7732, 0.5245, 0.8574], ["C", "1a", 0.7916, 0.6289, 0.3922], ["C", "1a", 0.8036, 0.5395, 0.9519], ["C", "1a", 0.8111, 0.1124, 0.6079], ["C", "1a", 0.8558, 0.3368, 0.4615], ["C", "1a", 0.8834, 0.8908, 0.0402], ["C", "1a", 0.8922, 0.4474, 0.3796], ["C", "1a", 0.9182, 0.7435, 0.3455], ["C", "1a", 0.9286, 0.1018, 0.9269], ["C", "1a", 0.9414, 0.4748, 0.7877], ["C", "1a", 0.9769, 0.1919, 0.6009], ["C", "1a", 0.9994, 0.3032, 0.5284], ["H", "1a", 0.0369, 0.5107, 0.0493], ["H", "1a", 0.0184, 0.188, 0.8962], ["H", "1a", 0.0897, 0.167, 0.6521], ["H", "1a", 0.1002, 0.027, 0.4259], ["H", "1a", 0.1104, 0.4699, 0.2544], ["H", "1a", 0.13, 0.3637, 0.5235], ["H", "1a", 0.1449, 0.0073, 0.0271], ["H", "1a", 0.1512, 0.2772, 0.3101], ["H", "1a", 0.1409, 0.8164, 0.5655], ["H", "1a", 0.2135, 0.9084, 0.3228], ["H", "1a", 0.2789, 0.6842, 0.0348], ["H", "1a", 0.3361, 0.4208, 0.9274], ["H", "1a", 0.3689, 0.7136, 0.42], ["H", "1a", 0.3912, 0.7284, 0.1914], ["H", "1a", 0.4239, 0.7399, 0.9246], ["H", "1a", 0.4762, 0.9802, 0.9085], ["H", "1a", 0.5372, 0.0839, 0.5471], ["H", "1a", 0.5627, 0.5011, 0.3446], ["H", "1a", 0.6145, 0.8176, 0.1982], ["H", "1a", 0.59, 0.1634, 0.146], ["H", "1a", 0.5742, 0.2828, 0.4195], ["H", "1a", 0.6252, 0.2733, 0.245], ["H", "1a", 0.6158, 0.5501, 0.8368], ["H", "1a", 0.6827, 0.7576, 0.7149], ["H", "1a", 0.6833, 0.1732, 0.8372], ["H", "1a", 0.7593, 0.548, 0.2504], ["H", "1a", 0.7948, 0.0252, 0.6644], ["H", "1a", 0.8474, 0.1468, 0.1792], ["H", "1a", 0.91, 0.6581, 0.5681], ["H", "1a", 0.9376, 0.8146, 0.0989], ["H", "1a", 0.9145, 0.4624, 0.7148], ["H", "1a", 0.9694, 0.0438, 0.3214], ["O", "1a", 0.3976, 0.4691, 0.1406], ["O", "1a", 0.7385, 0.3542, 0.112], ["O", "1a", 0.96, 0.8432, 0.4076], ["O", "1a", 0.9762, 0.748, 0.2608], ["Br", "1a", 0.2214, 0.8659, 0.7613], ["Br", "1a", 0.3729, 0.3679, 0.7192], ["F", "1a", 0.2576, 0.4488, 0.3719], ["F", "1a", 0.3534, 0.9648, 0.161]], "relaxed_in": "r²SCAN+rVV10", "starting_structure": "a measured one from the Crystallography Open Database"}, "values": {"filled_shells": {"C 2p": {"electrons_per_atom": 2.8, "centre_eV": -4.56, "lower_mark_eV": -9.1, "upper_mark_eV": -0.9}, "H 1s": {"electrons_per_atom": 0.7, "centre_eV": -5.43, "lower_mark_eV": -9.6, "upper_mark_eV": -2.6}, "O 2p": {"electrons_per_atom": 4.4, "centre_eV": -3.9, "lower_mark_eV": -7.6, "upper_mark_eV": -1.2}, "Br 4p": {"electrons_per_atom": 5.0, "centre_eV": -2.12, "lower_mark_eV": -5.2, "upper_mark_eV": -0.6}, "F 2p": {"electrons_per_atom": 5.3, "centre_eV": -4.75, "lower_mark_eV": -7.3, "upper_mark_eV": -2.4}}, "shares_within_0.3_eV_of_the_valence_band_top_percent": {"C 2p": 70, "Br 4p": 21, "O 2p": 6, "H 1s": 1, "the rest": 1}, "shares_within_0.3_eV_of_the_conduction_band_bottom_percent": {"C 2p": 83, "O 2p": 6, "H 1s": 2, "Br 4p": 1, "the rest": 8}, "shares_of_the_highest_filled_state_percent": {"C 2p": 67, "Br 4p": 28, "O 2p": 4, "the rest": 1}, "shares_of_the_lowest_empty_state_percent": {"C 2p": 84, "O 2p": 7, "H 1s": 1, "the rest": 8}}, "ground_state": {"method": "r²SCAN+rVV10", "program": "our DFT code", "energy_above_hull_meV_per_atom": 222, "magnetic_order": "none"}, "notes_on_the_results": {"notes": ["The remaining notes are on the crystal's structure and ground state.", "Its volume ends 5% smaller than in the measured structure from which it began. The calculation leaves out thermal and zero-point expansion."]}, "run_times": {"this_property": ["Our DFT code, r²SCAN+rVV10 single point with density of states (76 atoms, 36 k-points, 252-point k-mesh for the density of states): 7.8 min on 16 vCPUs (Intel Xeon)."]}}